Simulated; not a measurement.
{"formula": "Bi2CdS4", "space_group": "C2/m", "property": "relaxed structure and ground state", "method": {"name": "r²SCAN-L", "program": "VASP 6.6.1", "in_general": "The crystal is relaxed with density functional theory in VASP, a plane-wave PAW code, using r²SCAN-L, a meta-GGA functional that takes the density's Laplacian in place of the orbitals' kinetic energy, with spin. DFT starts from a learned potential's guess (PET-MAD or PET-OMat) where that lies near the starting structure, and from the starting structure too where the guess goes far. A few collinear magnetic orders are tried wherever a moment survives, and the relaxation keeps the starting symmetry unless such an order lowers it. All this is at 0 K, for perfectly ordered crystals, without zero-point energy, spin–orbit coupling, a Hubbard U or long-range dispersion forces. VASP gives the energies, forces and stresses, and our own optimiser moves the atoms and the cell, with the stress corrected for the finite cutoff. With moments it converges badly in VASP at these settings. In our tests on 16 small magnets a tenth of its runs failed, and only four crystals had a result after four or more hours on 16 CPUs. Four elements that it doesn't take here converged in it to energies that seem too low by over 0.1 eV per atom, and a compound could do the same.", "caveats": ["Spin–orbit coupling, which is left out, may narrow or close this gap. In our tests on 266 insulators with bismuth, pooled over methods from PBE and r²SCAN to hybrids and G₀W₀, it took 0.45 eV off the gap in the median, and up to 1.7.", "In our tests this functional took one or more elements, which it isn't run on, to energies that seem too low by over 0.1 eV per atom. A compound could do the same."]}, "structure": {"cell": {"a": 13.17, "b": 3.997, "c": 14.9, "beta": 115.87}, "sites": [["Bi", "4i", 0.2187, 0, 0.3692], ["Bi", "4i", 0.3492, 0, 0.138], ["Cd", "2a", 0, 0, 0], ["Cd", "2c", 0, 0, 0.5], ["S", "4i", 0.0033, 0, 0.1742], ["S", "4i", 0.1737, 0, 0.6796], ["S", "4i", 0.3354, 0, 0.9574], ["S", "4i", 0.3893, 0, 0.5522]], "relaxed_in": "r²SCAN-L", "starting_structure": "a calculated one from the Open Quantum Materials Database", "before_relaxation": {"space_group": "C2/m", "cell": {"a": 13.383, "b": 4.022, "c": 14.665, "beta": 116.51}, "sites": [["Bi", "4i", 0.2178, 0, 0.3686], ["Bi", "4i", 0.3482, 0, 0.1395], ["Cd", "2a", 0, 0, 0], ["Cd", "2c", 0, 0, 0.5], ["S", "4i", 0.0026, 0, 0.1753], ["S", "4i", 0.1722, 0, 0.6798], ["S", "4i", 0.332, 0, 0.9537], ["S", "4i", 0.389, 0, 0.5576]]}}, "values": {"volume_Å3_per_atom": 25.2, "density_g_per_cm3": 6.2, "formation_energy_eV_per_atom": -0.549, "band_gap_eV": 1.65, "least_direct_gap_eV": 1.78, "magnetic_order": "none"}, "notes_on_the_results": {"notes": ["Relaxed Bi₂CdS₄: space group C2/m, 14 atoms in the primitive cell, 25.20 Å³ per atom, 6.20 g/cm³", "Neighbours: Bi1 has 6 S at 2.67 to 3.05 Å [BiS₆ octahedron, uneven bonds, angles 84 to 97°]. Bi2 has 5 S (1 at 2.62, 2 at 2.73 and 2 at 2.98 Å) [2 more S at 3.49 Å]. Cd1 and Cd2 have 6 S at 2.58 to 2.81 Å [CdS₆ octahedron, angles 84 to 96°]. S1 has 1 Cd at 2.58 Å and 3 Bi (2 at 2.73 and 1 at 3.05 Å). S2 has 1 Cd at 2.66 Å and 2 Bi at 2.73 Å. S3 has 3 Bi (1 at 2.62 and 2 at 2.98 Å) and 2 Cd at 2.81 Å. S4 has 3 Bi (1 at 2.67 and 2 at 2.97 Å) and 2 Cd at 2.78 Å. The shortest Bi–Cd distance is 3.90 Å, Bi–Bi 4.00 Å and Cd–Cd 4.00 Å.", "Formation energy: −0.549 eV per atom, from rhombohedral Bi (space group R-3m), hcp Cd (space group P6_3/mmc) and orthorhombic S₈ (space group Fddd).", "Magnetism: no moments survive from a start with parallel spins.", "Band gap (r²SCAN-L): 1.65 eV, indirect, from a point near k = (0, 0.15, 0.49) to a point near k = (0.66, 0, 0.01). The least direct gap is 1.78 eV, at a point near k = (0.66, 0, −0.02). Spin–orbit coupling, which is left out, may narrow or close this gap. In our tests on 266 insulators with bismuth, pooled over methods from PBE and r²SCAN to hybrids and G₀W₀, it took 0.45 eV off the gap in the median, and up to 1.7. Here k is in the reciprocal axes of the conventional cell."]}, "run_times": {"this_calculation": ["The learned potential PET-MAD, first guess at the structure, which DFT may not use (14 atoms): 14 s on 4 vCPUs (AMD EPYC).", "VASP, r²SCAN-L single point (14 atoms, 25 k-points, spin-polarised, light settings): 2.5 min on 16 vCPUs (AMD EPYC).", "The learned potential PET-OMat, finite-difference Hessian to precondition DFT's relaxation, 2 runs (14 atoms): 8 to 9 s each on 4 vCPUs.", "VASP, r²SCAN-L relaxation, 2 runs (14 atoms): 9.2 min (25 k-points, 5 steps) and 11 min (80 k-points, 3 steps) on 16 vCPUs (AMD EPYC).", "VASP, r²SCAN-L single point with band energies (14 atoms, 36 k-points, bands at 213 k-points): 15 min on 16 vCPUs (AMD EPYC).", "Together these used 10 vCPU-hours."]}}